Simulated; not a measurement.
{"formula": "Sn3Ge", "space_group": "P-4m2", "property": "surface energy and work function", "of": {"face": "(1 0 0)", "termination": "half a plane of SnGe, with 2 Sn at 2.24 Å beneath it as cut"}, "method": {"name": "r²SCAN on a slab", "program": "dft", "known_error": "In our r²SCAN tests, work functions were 0.2 eV too low on average and up to 0.7 (37 faces of 16 crystals), and five elements' mean surface energies within 21% of measurement; compounds' are untested."}, "notes": ["The surface stress is rough: in our test on one face of a metal, it went from 0.8 to 1.9 N/m with the mesh and the thickness.", "The cut leaves half of one plane on each side, and a face that ends in a whole plane can have very different values.", "The cut breaks 3.5 Sn–Ge (2.69 Å) and 3.5 Sn–Sn (2.81 Å) bonds per nm², for the two new faces together.", "The slab is bare and stoichiometric. A learned potential (PET-OMat) chose its cut and starting positions, from which r²SCAN relaxed it. A reconstruction may have been missed, and no other thickness was tried.", "The values leave out spin–orbit coupling.", "The remaining notes are on the crystal's structure and ground state.", "r²SCAN puts grey tin, the reference for Sn, about 0.1 eV per atom too far below white tin, the metal (against the real difference in Mehl et al., arXiv:2010.07168). So a metal's formation energy can be about 0.1 eV too high for each Sn atom, as our fit to measured intermetallics also finds, with a wide scatter. That changes its energy above the hull only where elemental Sn is a competing phase."], "values": {"surface_energy_J_per_m2": 0.85, "work_function_eV": 4.64, "tensile_surface_stress_averaged_over_directions_N_per_m": 0.4, "outer_atoms_move_out_from_slab_middle_A": {"Sn": -0.73, "Ge": 0.1}}, "structure": {"cell": {"a": 4.486, "c": 6.37}, "sites": [["Sn", "1a", 0, 0, 0], ["Sn", "2g", 0, 0.5, 0.266], ["Ge", "1c", 0.5, 0.5, 0.5]], "relaxed_in": "r²SCAN", "starting_structure": "an ordered model of a disordered alloy, made by putting other elements into a structure from the Materials Project or the Crystallography Open Database and relaxing it with the learned potential PET-OMat", "slab": {"atoms": 24, "thickness_A": 13.5, "surface_cell": {"a": 4.49, "b": 12.74, "gamma": 90.0}}}, "ground_state": {"method": "r²SCAN", "program": "dft", "energy_above_hull_meV_per_atom": 40, "magnetic_order": "none"}, "notes_on_the_results": {"notes": ["Another cut of this face gives 0.79 J/m², as the mean of its two sides."]}, "run_times": {"this_property": ["The learned potential PET-OMat, first guess at the structure, which DFT may not use (4 atoms): 8 s on 4 vCPUs (Intel Xeon).", "The learned potential PET-OMat, screening and relaxations of candidate slabs, 3 runs (at most 112 atoms): from 34 s (1 face) to 3.2 min (12 faces) on 16 vCPUs (Intel Xeon), summing to 4.7 min.", "r²SCAN relaxation in a fixed cell, 5 runs (cell with vacuum): from 22 s (12 atoms, 54 k-points, 5 steps) to 2.5 min (32 atoms, 25 k-points, 11 steps) on 16 vCPUs (AMD EPYC), summing to 6.0 min.", "r²SCAN single point, 8 runs: from 15 s (8 atoms, 975 k-points) to 71 s (32 atoms, 49 k-points, cell with vacuum) on 16 vCPUs (AMD EPYC), summing to 4.5 min.", "r²SCAN single point, 2 runs (4 atoms): 32 s (1,755 k-points) and 51 s (1,638 k-points) on 4 vCPUs (AMD EPYC).", "Together these used 4.2 vCPU-hours.", "These runs were for 5 cuts of its faces together."]}}